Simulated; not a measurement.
{"formula": "CsH2TeCl8", "space_group": "P-1", "property": "electric field gradients and quadrupole couplings", "method": {"name": "r²SCAN+rVV10", "program": "dft", "known_error": "In our tests on 74 crystals, 83 quadrupole couplings of various elements lay typically 10% from the measured ones, and within 25% four times in five, though small ones can be far off."}, "notes": ["The gradients are for atoms at rest. Vzz is the tensor's principal value of largest size. A coupling is the size of eQVzz/h, for the isotope's tabulated quadrupole moment Q (Stone, IAEA, INDC(NDS)-0833, 2021). A site's number counts its element's sites in the structure's order.", "Spin–orbit coupling is left out, which can move the gradients at and beside Te. In our tests it moved some heavy elements' by next to nothing, and Bi's in Bi₂Se₃ by over half.", "Our tests had no ²H."], "caution": "Some of these results are doubtful; see the notes after them.", "values": {"sites": {"Cs": {"Vzz_1e21_V_per_m2": 2.25, "asymmetry": 0.68, "isotope": "133Cs", "quadrupole_coupling_size_MHz": 0.187, "highest_NQR_line_MHz": 0.038}, "H": {"Vzz_1e21_V_per_m2": 2.25, "asymmetry": 0.01, "isotope": "2H", "quadrupole_coupling_size_MHz": 0.156, "highest_NQR_line_MHz": 0.117}, "Te": {"Vzz_1e21_V_per_m2": -3.09, "asymmetry": 0.96}, "Cl1": {"Vzz_1e21_V_per_m2": 25.1, "asymmetry": 0.09, "Vzz_axis": "towards a neighbouring Te", "isotope": "35Cl", "quadrupole_coupling_size_MHz": 49.7, "highest_NQR_line_MHz": 24.9}, "Cl2": {"Vzz_1e21_V_per_m2": 25.6, "asymmetry": 0.04, "Vzz_axis": "towards a neighbouring Te", "isotope": "35Cl", "quadrupole_coupling_size_MHz": 50.6, "highest_NQR_line_MHz": 25.3}, "Cl3": {"Vzz_1e21_V_per_m2": 23.4, "asymmetry": 0.24, "Vzz_axis": "towards a neighbouring Te", "isotope": "35Cl", "quadrupole_coupling_size_MHz": 46.3, "highest_NQR_line_MHz": 23.4}, "Cl4": {"Vzz_1e21_V_per_m2": 29.0, "asymmetry": 0.07, "Vzz_axis": "towards a neighbouring H", "isotope": "35Cl", "quadrupole_coupling_size_MHz": 57.4, "highest_NQR_line_MHz": 28.7}}}, "structure": {"cell": {"a": 6.29, "b": 6.414, "c": 8.906, "alpha": 60.53, "beta": 91.04, "gamma": 81.47}, "sites": [["Cs", "1a", 0, 0, 0], ["H", "2i", 0.6061, 0.5414, 0.2716], ["Te", "1b", 0, 0, 0.5], ["Cl", "2i", 0.1032, 0.3151, 0.2264], ["Cl", "2i", 0.311, 0.0149, 0.6607], ["Cl", "2i", 0.223, 0.6842, 0.4578], ["Cl", "2i", 0.4538, 0.3259, 0.894]], "relaxed_in": "r²SCAN+rVV10", "starting_structure": "a calculated one from the Alexandria database"}, "ground_state": {"method": "r²SCAN+rVV10", "program": "dft", "energy_above_hull_meV_per_atom": 31, "magnetic_order": "none"}, "notes_on_the_results": {"notes": ["By Löwdin's projections, Cl1's p orbital along the axis of Vzz holds 1.49 electrons, and the two across it 1.93 each on average; Cl2's p orbital along the axis of Vzz holds 1.49 electrons, and the two across it 1.93 each on average; Cl4's p orbital along the axis of Vzz holds 1.39 electrons, and the two across it 1.95 each on average. These counts move charge from anions to cations, so they compare only between sites with like neighbours, and to about 0.03 electron. In our tests such counts followed large changes of a gradient, but not always those of about 10%.", "At Cs, H and Te, a coarser mesh of k-points may change the gradient by up to a quarter, or by 0.04 × 10²¹ V/m² where it is small.", "Where the asymmetry is near 1, Vzz's sign and axis say little.", "The remaining notes are on the crystal's structure and ground state.", "The crystal's relaxation moved far from the starting structure.", "The crystal's strongest bonds, judged by their lengths, formed layers before its relaxation, and now form a three-dimensional network.", "The ground state's Fermi level lies about 0.2 eV above a gap of about 0.9 eV, with 1 electron between them for every 12 atoms, and about 0.1 eV below a gap of about 3.2 eV, with 1 hole between them for every 12 atoms.", "By the formula's charges, its Te has a partly filled s shell, so in the real crystal those ions may split into two valences and open a gap. In our tests BaBiO₃, SrBiO₃ and BiO₂ were metals with one Bi site, but had gaps in lower forms with two."]}, "run_times": {"this_property": ["r²SCAN+rVV10 single point with electric field gradients, 2 runs (12 atoms): 30 s (288 k-points) and 61 s (640 k-points) on 16 vCPUs (Intel Xeon).", "r²SCAN+rVV10 single point (12 atoms, 288 k-points): 47 s on 16 vCPUs (Intel Xeon).", "Together these used 37 vCPU-minutes."]}}